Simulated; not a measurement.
{"formula": "Ca3O2(AsO4)", "space_group": "Cmc2_1", "property": "orbital make-up of the electronic states", "method": {"name": "r²SCAN, with Löwdin's projections of the states", "program": "our DFT code", "known_error": "In our tests on 61 crystals, our DFT code and VASP agreed within 0.05 eV on a centre and 1 point on a share nine times in ten, but another choice of orbitals often changes a share by 10 to 60% of itself, and typically moves a centre by 0.1 eV, or by 0.3 for an early metal's d and 0.7 for a metal's p."}, "notes": ["Our DFT code projects the states on free atoms' orbitals, made orthogonal by Löwdin's method, and our own script averages over energy, so counts and shares are approximate.", "A shell's centre is the mean energy of the middle 80% of its filled states, over all its element's atoms, and its marks are the means around their 10% and 90% points. Its count includes its share of the bonds, so a formally empty shell has one too.", "What a shell has below the lowest energy that is counted, as in the 2s bands of N, O and F, is left out, so its count can be short.", "Energies are from the valence-band top, and states are counted down to −12 eV, or −17 for As 4s. A shell may have gaps between its marks, so its centre is a mean and needn't be a level. Weight in a distant band can pull a mark far out, and the centre too.", "The shares of the highest filled and the lowest empty state are means over any states that are degenerate with them. Those within 0.3 eV can differ, since a flatter band nearby can outweigh that state.", "The rest of the states lies in shells that aren't named, such as most elements' outer s, or in no orbital, as between the atoms. Most metals' empty p shells aren't projected on, so their neighbours' counts and shares take in part of that weight.", "The empty d shell of Ca is projected on for the shares, and not for the counts.", "The d shell of Ca is wide enough to take in part of the neighbours' states, so its weight in the filled states can be too high.", "The remaining notes are on the crystal's structure and ground state.", "Where the moments lie on non-metals, the gap in r²SCAN can be far narrower than a hybrid functional's.", "r²SCAN can choose the wrong magnetic order, or give one to a crystal that really has none."], "caution": "The crystal's structure or ground state is in some doubt; see the notes after the results.", "values": {"filled_shells": {"As 4s": {"electrons_per_atom": 0.5, "centre_eV": -8.55, "lower_mark_eV": -8.6, "upper_mark_eV": -8.5}, "As 4p": {"electrons_per_atom": 1.2, "centre_eV": -5.07, "lower_mark_eV": -5.5, "upper_mark_eV": -4.2}, "O 2p": {"electrons_per_atom": 5.1, "centre_eV": -2.16, "lower_mark_eV": -5.1, "upper_mark_eV": -0.6}}, "shares_within_0.3_eV_of_the_valence_band_top_percent": {"O 2p": 92, "Ca 3d": 5, "the rest": 3}, "shares_within_0.3_eV_of_the_conduction_band_bottom_percent": {"O 2p": 91, "Ca 3d": 7, "the rest": 3}, "shares_of_the_highest_filled_state_percent": {"O 2p": 93, "Ca 3d": 5, "the rest": 2}, "shares_of_the_lowest_empty_state_percent": {"O 2p": 88, "Ca 3d": 7, "the rest": 5}}, "structure": {"cell": {"a": 9.327, "b": 11.741, "c": 5.156}, "sites": [["Ca", "4a", 0, 0.1008, 0], ["Ca", "8b", 0.195, 0.3931, 0.0358], ["As", "4a", 0, 0.3054, 0.5805], ["O", "4a", 0, 0.2943, 0.2533], ["O", "4a", 0, 0.4415, 0.692], ["O", "8b", 0.1449, 0.2423, 0.7167], ["O", "8b", 0.1625, 0.0104, 0.2698]], "relaxed_in": "r²SCAN", "starting_structure": "a calculated one from the Alexandria database"}, "ground_state": {"method": "r²SCAN", "program": "our DFT code", "energy_above_hull_meV_per_atom": 72, "magnetic_order": "antiferromagnetic"}, "notes_on_the_results": {"notes": ["The remaining notes are on the crystal's structure and ground state.", "In its magnetic order, a distortion strains the crystal by up to 0.4% and shifts atoms by up to 0.06 Å, which is averaged out in the structure that is given."]}, "run_times": {"this_property": ["Our DFT code, r²SCAN single point with density of states, 2 runs (40 atoms, 48 k-points, 384-point k-mesh for the density of states, spin-polarised): 4.8 to 5.8 min each on 16 vCPUs (AMD EPYC).", "Of these, the runs added for the analysis of the shells (methods run: r²SCAN) used 92 vCPU-minutes.", "Of these, the runs added for the analysis of the band edges (methods run: r²SCAN) used 77 vCPU-minutes.", "A calculation may also rest on runs that weren't added for it."]}}